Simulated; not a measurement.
{"formula": "BiVO4", "space_group": "I4_1/amd", "property": "point defect", "of": {"defect": "Sn on Bi's site"}, "method": {"name": "HSE06 supercell at one k-point, with the atoms held where r²SCAN left them after a search in PBEsol, and corrected for its size", "program": "VASP 6.6.1, with our DFT code for the band gap and the permittivities, and pydefect 0.10.1 for the correction", "known_error": "Twenty donors' levels were 0.13 eV from measured ones on average, but the eight deeper than 0.1 eV were 0.3 off and the worst 1.2."}, "notes": ["Charges from +1 to −1 were calculated, in a supercell of 48 atoms whose images lie 9.7 Å apart. There, at one mean-value k-point, away from Γ, VASP relaxed nine defect structures with PBEsol, and then, with r²SCAN, the best at each charge that the defect held. A relaxation stops, often at its first step in the second functional, once it is predicted to gain under 4 meV more in the first or 8 meV in the second, and that gain is counted. One that runs out of steps may have up to 50 meV left. The size correction (after Kumagai and Oba) uses a static permittivity of 49 to 52 by axis.", "Only the nearest neighbours are listed, so longer bonds may be left out.", "In such a compound of Bi and V, HSE06's gap may be too wide as well as too narrow, and the levels' depths err with it.", "The remaining notes are on the crystal's structure and ground state.", "With spin–orbit coupling a gap in r²SCAN is usually too narrow, so it needn't be nearer the real one than the gap without."], "caution": "Some of these results are doubtful; see the notes after them.", "values": {"host_band_gap_eV": 3.74, "stable_charges": [1, -1], "transition_levels": [{"charges": "+1/-1", "above_valence_band_eV": 2.34, "below_conduction_band_eV": 1.4}]}, "structure": {"origin_choice": 2, "cell": {"a": 7.303, "c": 6.441}, "sites": [["Bi", "4a", 0, 0.75, 0.125], ["V", "4b", 0, 0.25, 0.375], ["O", "16h", 0, 0.0689, 0.2059]], "relaxed_in": "r²SCAN", "starting_structure": "a measured one from the Crystallography Open Database"}, "ground_state": {"method": "r²SCAN", "program": "our DFT code", "energy_above_hull_meV_per_atom": 0, "magnetic_order": "none"}, "notes_on_the_results": {"notes": ["VASP then ran HSE06 on three of the defect's structures and on the perfect cell, with the atoms held. Those are the states that were stable in r²SCAN or might become so, and the hybrid hasn't tested any other charge. The valence-band top is the perfect cell's highest level, moved by r²SCAN's step from its k-point to the true top, and the gap of 3.7 eV is HSE06's by our DFT code. These values leave out spin–orbit coupling, which narrows the ground state's gap by 0.20 eV.", "As the Fermi level rises through the gap, the defect's charge goes from +1 to −1. (+1/−1) lies 2.34 eV above the valence-band top and 1.40 eV below the conduction-band bottom. It takes more than one electron at once (negative U), and there the charge 0 lies 0.40 eV higher.", "Counting from the valence-band top, the study from r²SCAN's energies, in the same gap, has (+1/−1) at 2.30 eV.", "At a charge of −1, it has 8 O at 2.41 to 2.57 Å, where Bi had 8 O at 2.39 to 2.51 Å. At a charge of +1, it has 6 O at 2.09 to 2.20 Å, where Bi had 8 O at 2.39 to 2.51 Å (of which 2 O are now 2.88 to 2.99 Å away).", "Another form of this crystal is 1 meV per atom lower, so this one may be unstable to a distortion that this supercell can't hold.", "The remaining notes are on the crystal's structure and ground state.", "Without spin–orbit coupling, a wide gap in r²SCAN of an oxide of Bi is typically within about 10% of the measured edge of absorption."]}, "run_times": {"this_property": ["Our DFT code, r²SCAN single point (12 atoms, 4×4×4 k-mesh): 8 s on 4 vCPUs (AMD EPYC).", "Our DFT code, HSE06 single point with band energies (12 atoms, 4×4×4 k-mesh, bands at 3 k-points): 38 s on 16 vCPUs (AMD EPYC).", "Our DFT code, r²SCAN single point with band energies (12 atoms, 5×5×5 k-mesh, bands at 4 k-points): 7 s on 4 vCPUs (AMD EPYC).", "Our DFT code, r²SCAN DFPT Γ-point phonons, permittivity and Born charges with their ground state (12 atoms, 5×5×5 k-mesh, further k-points of its own for the field's response): 34 s on 16 vCPUs (AMD EPYC).", "pydefect, finite-size charge corrections, 10 runs: 1 to 2 s each on 4 vCPUs, summing to 19 s.", "Its runs, timed or not, include those on the perfect crystal, and the semilocal search for the defect's structures."]}}